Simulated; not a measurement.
{"formula": "Au(SeO3)Cl", "space_group": "P-1", "property": "Bader charges", "method": {"name": "r²SCAN+rVV10, with Bader's analysis of the density", "program": "our DFT code", "known_error": "In our tests on over 100 crystals, our DFT code's and VASP's mean charges of an element differed by 0.01 e in the median, and by about 0.3 e at most, in perchlorates, where our DFT code's match a calculation with all the electrons."}, "notes": ["Sites are numbered by element in the order of the structure's list, and are given only where an element's atoms differ by 0.05 e or more.", "A Bader charge is not an oxidation state: in a salt it's usually smaller, and in an alloy it also counts how the atoms share the space.", "Our own script averages the atoms' charges, and gives any maximum of the density on a bond between two like atoms of a non-metal or metalloid to those atoms.", "The values leave out spin–orbit coupling.", "The remaining notes are on the crystal's structure and ground state.", "In our tests on compounds of Rh, Ir, Pd, Pt or Au with oxygen or a halogen, the gap in r²SCAN+rVV10 was typically 30 to 50% narrower than HSE06's, which may itself be too wide."], "values": {"mean_charges_e": {"Au": 1.18, "Se": 2.09, "Cl": -0.38, "O": -0.96}, "charges_of_unlike_sites_e": {"Au1": 1.31, "Au2": 1.05, "Au3": 1.18}, "mean_basin_volumes_Å3": {"Au": 18.0, "Se": 15.5, "Cl": 30.4, "O": 13.5}}, "structure": {"cell": {"a": 4.171, "b": 9.725, "c": 10.543, "alpha": 80.25, "beta": 87.65, "gamma": 86.92}, "sites": [["Au", "1a", 0, 0, 0], ["Au", "1b", 0, 0, 0.5], ["Au", "2i", 0.003, 0.5801, 0.1864], ["Se", "2i", 0.2212, 0.7134, 0.8982], ["Se", "2i", 0.3072, 0.1337, 0.7263], ["Cl", "2i", 0.2719, 0.1992, 0.432], ["Cl", "2i", 0.357, 0.497, 0.654], ["O", "2i", 0.0288, 0.7628, 0.2457], ["O", "2i", 0.0864, 0.0043, 0.6831], ["O", "2i", 0.0695, 0.3982, 0.1261], ["O", "2i", 0.0886, 0.1706, 0.0699], ["O", "2i", 0.3447, 0.6468, 0.0502], ["O", "2i", 0.3766, 0.0459, 0.8788]], "relaxed_in": "r²SCAN+rVV10", "starting_structure": "a measured one from the Crystallography Open Database"}, "ground_state": {"method": "r²SCAN+rVV10", "program": "our DFT code", "energy_above_hull_meV_per_atom": 0, "magnetic_order": "none"}, "run_times": {"this_property": ["Our DFT code, r²SCAN+rVV10 single point with Bader charges (24 atoms, 96 k-points): 31 s on 16 vCPUs (AMD EPYC)."]}}